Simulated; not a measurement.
{"material": "amorphous Si₇₁Zr₂₃P₆ oxide", "nominal_atomic_percent": {"O": 67.0, "P": 1.98, "Si": 23.43, "Zr": 7.59}, "how_its_cells_were_made": "The learned potential PET-MAD-S 1.6 cooled 6 melts of about 100 atoms (starting temperature 3800 to 4500 K) at 85 to 98 K/ps, with its pressure corrected to DFT's, to 45% of their starting temperature, and then to 300 K in a few ps. VASP, in r²SCAN+rVV10 without spin, then relaxed each glass's atoms and volume at 0 K. Springs kept the hot anions from pairing. So fast a quench leaves more disorder than a real glass has, and the composition may really crystallise or unmix.", "cell": "Number 6 of 6. One cell's values scatter about the glass's.", "atoms_in_the_cell": {"O": 69, "P": 2, "Si": 24, "Zr": 8}, "structure": {"method": "A learned potential's quench, last relaxed in r²SCAN+rVV10 by our DFT code.", "cubic_cell_side_angstrom": 11.62, "positions_angstrom": {"O": [[5.05, 5.58, 2.74], [8.4, 4.92, 0.46], [5.04, 7.39, 9.26], [9.87, 11.07, 2.15], [4.69, 8.62, 6.95], [6.52, 6.74, 11.44], [0.16, 9.82, 7.17], [11.17, 10.08, 4.26], [4.17, 3.73, 1.0], [9.71, 2.65, 1.01], [1.8, 4.4, 11.53], [4.34, 9.96, 9.17], [10.87, 4.88, 1.62], [7.42, 10.14, 6.34], [1.92, 0.18, 6.15], [3.37, 11.42, 11.15], [5.93, 11.07, 0.05], [11.49, 8.16, 11.25], [6.69, 5.59, 6.8], [4.48, 0.91, 1.79], [3.65, 8.33, 11.44], [2.68, 4.39, 3.02], [8.73, 9.11, 3.41], [10.34, 5.83, 6.2], [8.18, 1.39, 6.43], [2.47, 8.67, 5.53], [0.4, 1.19, 8.06], [8.3, 7.91, 6.89], [1.79, 5.17, 9.04], [1.2, 6.81, 1.46], [6.97, 1.54, 2.2], [4.99, 2.99, 3.33], [8.07, 6.69, 4.14], [4.6, 7.32, 4.7], [8.26, 0.68, 11.53], [10.98, 8.65, 2.12], [9.08, 7.05, 10.7], [4.87, 3.85, 7.76], [8.62, 3.81, 5.55], [3.3, 6.37, 6.74], [6.8, 9.11, 8.49], [10.24, 10.68, 10.41], [1.09, 4.52, 6.33], [3.51, 3.09, 10.1], [9.81, 1.46, 9.51], [2.9, 0.43, 8.7], [6.37, 5.17, 9.45], [9.22, 9.84, 8.12], [4.11, 10.03, 1.66], [11.25, 5.57, 10.57], [5.85, 1.6, 10.17], [1.82, 9.23, 1.32], [8.42, 7.29, 1.57], [6.26, 8.02, 2.82], [1.59, 9.98, 9.63], [4.15, 5.56, 10.83], [0.58, 6.16, 4.29], [7.52, 3.42, 7.94], [5.37, 0.84, 7.33], [11.0, 3.94, 4.42], [2.71, 2.48, 7.4], [8.76, 4.17, 2.95], [9.44, 1.82, 3.86], [7.67, 11.45, 9.46], [3.64, 7.76, 2.32], [5.69, 0.63, 4.25], [10.89, 7.64, 8.9], [10.13, 2.97, 7.51], [0.15, 3.21, 9.68]], "P": [[3.33, 8.77, 1.17], [7.99, 9.29, 7.48]], "Si": [[0.84, 4.58, 10.21], [6.79, 0.43, 10.71], [0.52, 8.22, 1.13], [4.47, 11.32, 0.72], [5.53, 1.52, 2.9], [3.0, 10.7, 9.72], [9.48, 3.38, 4.18], [9.44, 4.18, 1.45], [11.57, 5.17, 5.4], [10.19, 9.76, 3.01], [6.34, 4.55, 7.96], [10.95, 2.24, 8.7], [4.21, 4.19, 2.55], [3.72, 7.74, 5.98], [4.93, 7.15, 3.15], [9.13, 0.16, 10.16], [8.07, 6.49, 0.22], [7.87, 7.8, 2.99], [5.49, 6.25, 10.29], [10.66, 7.04, 10.36], [1.91, 1.06, 7.48], [3.43, 4.18, 11.26], [8.62, 2.84, 6.92], [5.18, 8.77, 8.47]], "Zr": [[8.4, 6.18, 5.95], [8.9, 1.16, 2.0], [2.7, 4.63, 7.42], [4.49, 2.01, 8.73], [6.59, 0.32, 5.99], [1.07, 10.07, 5.56], [0.93, 5.26, 2.57], [11.27, 9.57, 9.05]]}}, "density": {"method": "The volume that VASP's r²SCAN+rVV10 gave after the learned potential's quench.", "known_error": "It was 4% from the measured density (root mean square) in 45 oxide glasses and dense films.", "g_per_cm3": 2.72}, "thermal_conductivity": {"method": "Calculated by the harmonic theory of Allen and Feldman, in r²SCAN+rVV10 without spin, by our plane-wave PAW DFT code. That relaxed the cell's atoms again at its volume, to 0.003 eV/Å, and found its force constants by perturbation theory, at 500 eV and Γ. They were interpolated to 4×4×4 wavevectors, with the long-ranged forces of the Born charges. A mode's diffusivity sums its couplings to the others by the heat flux, and we gave that sum's delta function a Gaussian's standard deviation of 1.4 meV, which is four spacings of the lower half of the modes. The modes have Bose–Einstein statistics, and the structure is frozen at every temperature. Anharmonicity, the long free paths of sound waves, any electrons' heat and a film's interfaces are left out.", "known_error": "It usually reads low, and it failed its check on films. For about 55 bulk oxide glasses at room temperature, it gave a median 0.8 of the measured value, and 0.65 to 1.1 for eight in ten. About a quarter of those were measured as diffusivities, which we multiplied by our own heat capacities. For 19 oxide and nitride films the median was 0.8 too, but that range was 0.5 to 1.6, and it predicted the changes between one laboratory's films no better than assuming none. In–Zn and In–Ga–Zn oxides read 0.45 to 0.75, and no oxide of Hf or Zr could be checked. Other temperatures are nearly unchecked, and the cold values can be much lower still, as Si₃N₄'s was at 100 K.", "cautions": ["Some of these results are doubtful; see the notes after them."], "at_300_k_w_per_m_k": 0.726, "along_x_y_and_z_at_300_k_w_per_m_k": [0.849, 0.663, 0.665], "by_temperature_w_per_m_k": {"100 K": 0.405, "150 K": 0.533, "200 K": 0.618, "250 K": 0.679, "300 K": 0.726, "400 K": 0.791, "500 K": 0.833, "600 K": 0.86}, "notes_on_the_results": {"cautions": ["In this cell, some interpolated modes away from Γ are imaginary, and are left out."]}}, "dielectric_response": {"method": "Perturbation theory in r²SCAN+rVV10 by our DFT code, on a shifted 2×2×2 mesh, with the ions' part from the harmonic modes at Γ. One soft mode can dominate that part in a cell.", "known_error": "These weren't themselves checked against measurements. In 356 oxide cells both constants were a median 2% above those of a method in VASP, whose static constant erred by about 25% against measured oxides. That one was 1.6 to 1.8 times too high for five of nine films with much La or Zr, and only 0.4 to 0.6 of the four highest measured constants, those of Nb₂O₅, SrTa₂O₆, LaLuO₃ and a bismuth borate.", "electronic_dielectric_constant": 2.49, "static_dielectric_constant": 7.82, "mean_born_charges_e": {"O": -1.8, "P": 3.83, "Si": 3.4, "Zr": 4.4}}, "run_times": ["r²SCAN+rVV10 relaxation, perturbation theory with a field and Allen–Feldman sums in our DFT code (103 atoms): 656 s on 16 vCPUs (AMD EPYC)."]}